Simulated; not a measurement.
{"formula": "KSrPO4", "space_group": "Pnma", "property": "band gap under pressure", "method": {"name": "r²SCAN, from cells of slightly less and more volume with the shape and atoms relaxed, at 0 K", "program": "dft", "known_error": "In our tests of r²SCAN on nine mostly stiff crystals without moments, the gap's dE/d ln V was on average 1.0 eV from the measured one and its dE/dP 7 meV per GPa, though a soft crystal's error per GPa can be many times that."}, "notes": ["The remaining notes are on the crystal's structure and ground state.", "The gap in r²SCAN is typically 20 to 30% too narrow, by our tests."], "structure": {"cell": {"a": 7.347, "b": 5.549, "c": 9.631}, "sites": [["K", "4c", 0.1571, 0.25, 0.085], ["Sr", "4c", 0.4964, 0.25, 0.8035], ["P", "4c", 0.2279, 0.25, 0.4173], ["O", "4c", 0.0184, 0.25, 0.4237], ["O", "4c", 0.3059, 0.25, 0.5671], ["O", "8d", 0.207, 0.5215, 0.8402]], "relaxed_in": "r²SCAN", "starting_structure": "a measured one from the Crystallography Open Database"}, "values": {"gap_slope_with_pressure_meV_per_GPa": 100, "gap_slope_with_log_volume_eV": -6.98, "least_direct_gap_slope_with_log_volume_eV": -6.98, "hydrostatic_bulk_modulus_GPa": 69.6}, "measured": ["The measured bulk modulus is 60 GPa, fitted with a pressure derivative of 7.2, by x-ray diffraction under pressure, on a powder (Errandonea et al., Crystal Growth & Design, 2023).", "A bulk modulus that is fitted to volumes under pressure depends on how fast the fit lets it rise with pressure, and can be off by several per cent. At room temperature it also tends to lie below its value at 0 K.", "Measured: bulk modulus 60 GPa (orthorhombic, high-pressure powder XRD)."], "ground_state": {"method": "r²SCAN", "program": "dft", "energy_above_hull_meV_per_atom": 0, "band_gap_eV": 6.09, "magnetic_order": "none"}, "notes_on_the_results": {"notes": ["With 2% less and more volume (steps of 0.02 in ln V), and the shape and atoms relaxed, the pressure changes by +1.47 and −1.31 GPa, which is a bulk modulus of 69.6 GPa. Each 1% of volume changes a by 0.34%, b by 0.34% and c by 0.32%.", "The r²SCAN gap changes by +140 meV when squeezed and by −140 meV when stretched, so dE/d ln V is −6.98 eV and dE/dP is 100.3 meV per GPa.", "The gap stays direct, so the least direct gap has nearly the same slope."]}, "run_times": {"this_property": ["r²SCAN relaxation in a fixed cell, 8 runs (28 atoms, 96 k-points): from 10 s (1 step) to 24 s (4 steps) on 16 vCPUs (AMD EPYC), summing to 2.5 min.", "r²SCAN single point with band energies, 3 runs (28 atoms, 24 k-points, bands at 28 k-points): 10 to 12 s each on 16 vCPUs (AMD EPYC), summing to 34 s.", "Together these used 49 vCPU-minutes."]}}